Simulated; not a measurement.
{"formula": "Tb4Ni11In20", "space_group": "C2/m", "property": "electric field gradients and quadrupole couplings", "method": {"name": "r²SCAN", "program": "our DFT code", "known_error": "In our tests on 74 crystals, 83 quadrupole couplings of various elements lay typically 10% from the measured ones, and within 25% four times in five, though small ones can be far off."}, "notes": ["The gradients are for atoms at rest. Vzz is the tensor's principal value of largest size. A coupling is the size of eQVzz/h, for the isotope's tabulated quadrupole moment Q (Stone, IAEA, INDC(NDS)-0833, 2021). A site's number counts its element's sites in the structure's order.", "Spin–orbit coupling is left out, which can move the gradients at and beside In. In our tests it moved some heavy elements' by next to nothing, and Bi's in Bi₂Se₃ by over half.", "In our tests on five metals of lanthanides with 4f in the core, each relaxed in both codes, our DFT code's and VASP's gradients at atoms other than the lanthanide and Pt differed by up to a quarter, and small ones and their asymmetries by more.", "Any hyperfine field from the 4f moments of Tb is left out.", "The remaining notes are on the crystal's structure and ground state.", "Tb is calculated as trivalent, with its 4f electrons held in the core, so their moment and levels are left out. Its PAW file is pslibrary's, regenerated with an added f projector that was set by agreement with VASP."], "caution": "Some of these results are doubtful; see the notes after them.", "structure": {"cell": {"a": 22.506, "b": 4.314, "c": 16.501, "beta": 124.68}, "sites": [["Tb", "4i", 0.2719, 0, 0.6753], ["Tb", "4i", 0.3817, 0, 0.1684], ["Ni", "2a", 0, 0, 0], ["Ni", "4i", 0.0059, 0, 0.6943], ["Ni", "4i", 0.1528, 0, 0.3793], ["Ni", "4i", 0.2483, 0, 0.8838], ["Ni", "4i", 0.3659, 0, 0.3982], ["Ni", "4i", 0.4775, 0, 0.9001], ["In", "4i", 0.0406, 0, 0.8783], ["In", "4i", 0.1023, 0, 0.4916], ["In", "4i", 0.1107, 0, 0.1903], ["In", "4i", 0.1278, 0, 0.6962], ["In", "4i", 0.2037, 0, 0.0023], ["In", "4i", 0.2543, 0, 0.2097], ["In", "4i", 0.2978, 0, 0.4968], ["In", "4i", 0.3857, 0, 0.9488], ["In", "4i", 0.4364, 0, 0.71], ["In", "4i", 0.4906, 0, 0.405]], "relaxed_in": "r²SCAN", "starting_structure": "a calculated one from the Materials Project"}, "values": {"sites": {"Tb1": {"Vzz_1e21_V_per_m2": null}, "Tb2": {"Vzz_1e21_V_per_m2": null}, "Ni1": {"Vzz_1e21_V_per_m2": 2.46, "asymmetry": 0.33, "isotope": "61Ni", "quadrupole_coupling_size_MHz": 9.65, "highest_NQR_line_MHz": 4.91}, "Ni2": {"Vzz_1e21_V_per_m2": -1.33, "asymmetry": 0.28, "isotope": "61Ni", "quadrupole_coupling_size_MHz": 5.22, "highest_NQR_line_MHz": 2.64}, "Ni3": {"Vzz_1e21_V_per_m2": 1.02, "asymmetry": 0.93, "isotope": "61Ni", "quadrupole_coupling_size_MHz": 3.98, "highest_NQR_line_MHz": 2.26}, "Ni4": {"Vzz_1e21_V_per_m2": -0.98, "asymmetry": 0.74, "isotope": "61Ni", "quadrupole_coupling_size_MHz": 3.84, "highest_NQR_line_MHz": 2.09}, "Ni5": {"Vzz_1e21_V_per_m2": -0.63, "asymmetry": 0.48, "isotope": "61Ni", "quadrupole_coupling_size_MHz": 2.47, "highest_NQR_line_MHz": 1.28}, "Ni6": {"Vzz_1e21_V_per_m2": -1.25, "asymmetry": 0.64, "isotope": "61Ni", "quadrupole_coupling_size_MHz": 4.91, "highest_NQR_line_MHz": 2.61}, "In1": {"Vzz_1e21_V_per_m2": -13.1, "asymmetry": 0.76, "Vzz_axis": "towards a neighbouring Ni", "isotope": "115In", "quadrupole_coupling_size_MHz": 245, "highest_NQR_line_MHz": 38.8}, "In2": {"Vzz_1e21_V_per_m2": -8.01, "asymmetry": 0.74, "Vzz_axis": "towards a neighbouring Ni", "isotope": "115In", "quadrupole_coupling_size_MHz": 150, "highest_NQR_line_MHz": 23.8}, "In3": {"Vzz_1e21_V_per_m2": -11.8, "asymmetry": 0.85, "Vzz_axis": "towards a neighbouring Ni", "isotope": "115In", "quadrupole_coupling_size_MHz": 220, "highest_NQR_line_MHz": 34.5}, "In4": {"Vzz_1e21_V_per_m2": 4.69, "asymmetry": 0.83, "Vzz_axis": "at 81° to its shortest bond (to Ni)", "isotope": "115In", "quadrupole_coupling_size_MHz": 87.6, "highest_NQR_line_MHz": 13.8}, "In5": {"Vzz_1e21_V_per_m2": 8.51, "asymmetry": 0.44, "Vzz_axis": "along a", "isotope": "115In", "quadrupole_coupling_size_MHz": 159, "highest_NQR_line_MHz": 26.0}, "In6": {"Vzz_1e21_V_per_m2": 9.92, "asymmetry": 0.34, "Vzz_axis": "at 89° to its shortest bond (to Ni)", "isotope": "115In", "quadrupole_coupling_size_MHz": 185, "highest_NQR_line_MHz": 30.6}, "In7": {"Vzz_1e21_V_per_m2": -3.96, "asymmetry": 0.73, "Vzz_axis": "at 63° to its shortest bond (to Ni)", "isotope": "115In", "quadrupole_coupling_size_MHz": 74.0, "highest_NQR_line_MHz": 11.8}, "In8": {"Vzz_1e21_V_per_m2": -17.2, "asymmetry": 0.82, "Vzz_axis": "towards a neighbouring Ni", "isotope": "115In", "quadrupole_coupling_size_MHz": 320, "highest_NQR_line_MHz": 50.4}, "In9": {"Vzz_1e21_V_per_m2": 6.32, "asymmetry": 0.27, "Vzz_axis": "towards a neighbouring Ni", "isotope": "115In", "quadrupole_coupling_size_MHz": 118, "highest_NQR_line_MHz": 19.5}, "In10": {"Vzz_1e21_V_per_m2": -1.66, "asymmetry": 0.81, "Vzz_axis": "at 60° to its shortest bond (to Ni)", "isotope": "115In", "quadrupole_coupling_size_MHz": 31.0, "highest_NQR_line_MHz": 4.88}}}, "ground_state": {"method": "r²SCAN", "program": "our DFT code", "energy_above_hull_meV_per_atom": 11, "magnetic_order_without_4f_moments": "none"}, "notes_on_the_results": {"notes": ["In 10²¹ V/m², Vzz comes out as +9.02 (asymmetry 0.58) at Tb1 and +11.3 (asymmetry 0.34) at Tb2. That isn't given as a value, since the 4f electrons are frozen as a round shell, which leaves out their own gradient.", "By Löwdin's projections, In1's p orbital along the axis of Vzz holds 0.88 electrons, and the two across it 0.71 each on average; In3's p orbital along the axis of Vzz holds 0.86 electrons, and the two across it 0.71 each on average; In8's p orbital along the axis of Vzz holds 0.87 electrons, and the two across it 0.62 each on average. These counts move charge from anions to cations, so they compare only between sites with like neighbours, and to about 0.03 electron. In our tests such counts followed large changes of a gradient, but not always those of about 10%.", "The gradient at Ni1, Ni2, Ni3, Ni4, Ni5 and Ni6 is less sure than the known error says. In our repeats of gradients over 0.3 × 10²¹ V/m² that passed our other checks, our DFT code's and VASP's sizes differed by over a quarter at 17 of 48 sites of Ni and 12 of 44 of Ir, against 4% of all others.", "At Ni1, Ni2, Ni3, Ni4, Ni5 and Ni6, a coarser mesh of k-points may change the gradient by up to a quarter, or by 0.04 × 10²¹ V/m² where it is small.", "Where the asymmetry is near 1, Vzz's sign and axis say little."]}, "run_times": {"this_property": ["Our DFT code, r²SCAN single point with electric field gradients, 2 runs (35 atoms): 2.0 min (96 k-points) and 3.5 min (192 k-points) on 16 vCPUs (Intel Xeon).", "Our DFT code, r²SCAN single point (35 atoms, 144 k-points): 3.0 min on 16 vCPUs (Intel Xeon).", "Together these used 2.3 vCPU-hours."]}}